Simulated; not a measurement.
{"formula": "As2SeS2", "space_group": "P2_1/c", "property": "point defect", "of": {"defect": "Co on As's site", "site": ["As", "4e", 0.053, 0.1288, 0.2786]}, "method": {"name": "r²SCAN+rVV10 supercell at one k-point, searched from several starting structures in PBEsol, corrected for its size, and set against HSE06's band edges", "program": "VASP 6.6.1, with our DFT code for the band edges and the permittivity, and pydefect 0.10.1 for the correction", "known_error": "Twenty-nine levels of Ti to Cu, nearly all in tetrahedral semiconductors, were 0.2 eV from measured ones on average, but both in gaps of over 3.5 eV were 0.8 too high; formation energies were 0.5 eV off for Schottky and Frenkel pairs, nearly all in halides, and a like calculation of neutral oxygen vacancies was 0.8 eV off."}, "notes": ["Charges from +4 to −2 were calculated, in a supercell of 60 atoms whose images lie 9.5 Å apart. There, at one mean-value k-point, away from Γ, VASP relaxed 36 defect structures with PBEsol, and then, with r²SCAN+rVV10, the best at each charge that the defect held. A relaxation stops, often at its first step in the second functional, once it is predicted to gain under 4 meV more in the first or 8 meV in the second, and that gain is counted. One that runs out of steps may have up to 50 meV left. The size correction (after Kumagai and Oba) uses a static permittivity of 7.8 to 15.4 by axis. Of two sites it is on the one that is lowest at a charge of 0, by 0.02 eV in PBEsol. Its other charges were started only there, and on another site its levels may differ.", "An electron that might trap itself beside it wasn't sought. Only the nearest neighbours are listed, so longer bonds may be left out.", "The remaining notes are on the crystal's structure and ground state.", "The gap in r²SCAN+rVV10 is typically 20 to 30% too narrow, by our tests."], "caution": "Some of these results are doubtful; see the notes after them.", "structure": {"cell": {"a": 4.483, "b": 9.459, "c": 11.922, "beta": 107.48}, "sites": [["As", "4e", 0.053, 0.1288, 0.2786], ["As", "4e", 0.288, 0.673, 0.9832], ["Se", "4e", 0.1803, 0.0825, 0.6633], ["S", "4e", 0.0603, 0.7044, 0.5987], ["S", "4e", 0.3688, 0.6313, 0.3831]], "relaxed_in": "r²SCAN+rVV10", "starting_structure": "a calculated one from the Materials Project"}, "values": {"stable_charges": null, "transition_levels": null, "formation_energy_with_fermi_level_at_valence_band_top_eV": null, "formation_energy_with_fermi_level_in_mid_gap_eV": null}, "ground_state": {"method": "r²SCAN+rVV10", "program": "our DFT code", "energy_above_hull_meV_per_atom": 20, "magnetic_order": "none"}, "notes_on_the_results": {"notes": ["The band edges are HSE06's, by our DFT code, 1.8 eV apart. Aligned by the mean electrostatic potential, HSE06's valence-band top lies 0.31 eV below r²SCAN+rVV10's, and its conduction-band bottom 0.25 eV above r²SCAN+rVV10's, whose gap is 1.23 eV with the supercell's settings. Unless it is said below, a deep level stays put while those edges move, so its depth changes by that edge's shift.", "The defect's levels aren't settled, since at a charge of +4 and +3 the whole cell rearranged. Started from the same rearrangement, the perfect supercell gains nothing that matters in PBEsol, so the rearrangement is the defect's own, and reaches too far for this cell.", "The study goes on without counting those runs of the defect, so none of the numbers below is settled. That leaves no calculated state at a charge of +4 and +3, though one there may be stable. It may lie far lower, so any formation energy below may be far too high, and any charge beyond those that were calculated is a guess. As the Fermi level rises through the gap, the defect's charge goes from 0 to −1. (0/−1) lies 0.95 eV above the valence-band top and 0.84 eV below the conduction-band bottom.", "At a charge of 0, with two unpaired electrons and 88% of the atoms' spin on one Co, it has 2 S at 2.15 Å and 2 Se at 2.37 to 2.49 Å, where As had 2 S at 2.26 to 2.31 Å and 1 Se at 2.45 Å, and lies 0.7 Å off the site. At a charge of −1, with three unpaired electrons and 86% of the atoms' spin on one Co, it has 2 S at 2.20 Å and 1 Se at 2.42 Å, where As had 2 S at 2.26 to 2.31 Å and 1 Se at 2.45 Å, and lies 0.6 Å off the site.", "Formation energy, not settled: 1.77 eV with the Fermi level in mid-gap (1.77 eV at the valence-band top and 0.93 eV at the conduction-band bottom), under the conditions of growth that favour the defect most, with chemical potentials, counted from the elements at 0 K, of −1.20 eV for Co and −0.19 eV for As, in equilibrium with solid As₂S₃ from the Materials Project, solid CoS₂ from the Materials Project and solid CoAsS from the Materials Project. These energies put the crystal 12 meV per atom above its competing phases of other formulas, which is within the functional's error, so it is taken as level with them, which narrows the chemical potentials' range or fixes them.", "At a charge of −1 the defect can capture a hole from the valence-band top, which frees 0.95 eV. Its luminescence isn't settled, since its levels aren't, so these numbers are only for information. The atoms then move, by 5.5 amu^½ Å in mass-weighted distance, and give 0.38 eV to phonons, so the emission peaks at 0.57 eV. Of that relaxation, 0.05 eV is the correction for the cell's size, mostly for the ions' polarisation beyond it. The motion and its forces are only those within the cell. By the forces that set off that motion, the phonons' mean energy is 20 meV, and so the Huang–Rhys factor is 19. That makes the band 0.21 eV wide at half its height in the cold, and 0.34 eV at 300 K. The two states' parabolas cross 0.21 eV up, which is the classical barrier to capture without light. Any error in HSE06's gap passes into these energies.", "At a charge of +4 and +3 at least one starting structure didn't settle, or rearranged the whole cell, and is left out. Where Co has a partly filled d or f shell, its levels are less sure, since r²SCAN misplaces such a shell.", "These further numbers aren't settled. States at a charge of +4 and +3 aren't counted, since the whole cell rearranged. If they are counted, then by r²SCAN+rVV10's own states, at +4, +3, +2, +1, 0, −1 and −2, the uncounted state at a charge of +4 misses being stable by 1.52 eV, and the uncounted state at a charge of +3 misses being stable by 0.74 eV. A carrier in a wide orbital is counted from its band edge there, and moves with it from r²SCAN to HSE06. The energy of so spread a hole depends on the cell. At its one k-point, the perfect crystal's highest filled level lies 0.12 eV below the valence-band top.", "The remaining notes are on the crystal's structure and ground state.", "The crystal's relaxation moved far from the starting structure.", "The crystal lies 20 meV per atom above another structure of this formula, one from our own calculations in space group P2_1/c too but with its atoms arranged differently."]}, "run_times": {"this_property": ["Our DFT code, r²SCAN single point (20 atoms, 20 k-points): 13 s on 4 vCPUs (AMD EPYC).", "Our DFT code, r²SCAN single point (20 atoms, 84 k-points): 14 s on 16 vCPUs (AMD EPYC).", "Our DFT code, r²SCAN single point with band energies, 2 runs (20 atoms, 20 k-points): 9 s (bands at 19 k-points) and 15 s (bands at 63 k-points) on 16 vCPUs (AMD EPYC).", "Our DFT code, HSE06 single point with band energies (20 atoms, 45 k-points, bands at 2 k-points): 3.9 min on 32 vCPUs (AMD EPYC).", "Our DFT code, r²SCAN single point with band energies (20 atoms, 48 k-points, bands at 4 k-points): 9 s on 16 vCPUs (AMD EPYC).", "Our DFT code, r²SCAN DFPT Γ-point phonons, permittivity and Born charges with their ground state (20 atoms, 48 k-points, further k-points of its own for the field's response): 2.5 min on 16 vCPUs (AMD EPYC).", "pydefect, finite-size charge corrections, 39 runs: 2 to 4 s each on 4 vCPUs, summing to 1.8 min.", "Its runs, timed or not, include those on the perfect crystal, and any on an element, but not those behind its hull of competing phases."]}}